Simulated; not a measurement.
{"property": "XPS core-level shifts at a defect", "host": "α-Al₂O₃", "formula": "Al2O3", "space_group": "R-3c", "defect": "Pd on a site of Al", "symbol": "Pd_Al(-3)", "charge": -3, "series": ["Core-level shifts of Pd in α-Al₂O₃", "Core-level shifts of the host's atoms around a guest on a site of Al in α-Al₂O₃"], "method": "Every value is calculated by DFT, and not measured, in the plane-wave PAW program VASP 6.6.1. The cell has 190 sites, on a lattice from r²SCAN in our DFT code, with one mean-value k-point, a cutoff of 410 eV and the PAW files Al_GW, O and Pd. The start is the lowest state of this charge in an earlier search of many sites, shapes and spins, in r²SCAN and HSE06. Its relaxation is in the meta-GGA r²SCAN, as a closed shell. That state's bonds, charges and core levels are used to choose at most three atoms, within 5.5 Å of the defect. On that structure, r²SCAN, the screened hybrid HSE06 and the GGA PBEsol give each one's binding energy as the difference of two total energies (ΔSCF), without and with a whole core hole. Its electron leaves the cell, the valence electrons relax, and the atoms and the other core electrons are held. The hole has no spin, and there is no spin–orbit coupling. Such an energy holds a constant of the PAW file, so only its shift is given, from a reference in the same supercell. Our own code aligns each cell with the perfect one by its far atoms' core levels, and takes out the potential of a charged defect's images, as Kumagai and Oba's point charges (Phys. Rev. B 89, 195205) in the crystal's calculated static permittivity. Bader charges are from critic2, with the smooth valence density summed in the whole density's basins, so they can differ from all-electron ones. The warm-ups start from neutral atoms' density, which in a charged cell draws a harmless warning from VASP's mixer (BRMIX).", "definitions": "A positive shift is to a higher binding energy. It's that between two peaks of one sample, with one Fermi level, in the limit of few defects. A defect that moves the Fermi level also moves all the peaks together, which isn't counted. A charged defect's own potential is counted, with no screening by free carriers or by a nearby defect of the other sign. The initial-state part is from the Kohn–Sham core level in the ground state, and the screening part is the rest, which is negative where the electrons screen the hole better than at the reference. The final state is the one that an SCF with a closed shell reached, and there are no satellites, widths or intensities. Few atoms lie beside a dilute defect, so a shift doesn't show that its peak could be seen. A small v is a vacancy.", "lab_check": "This method missed its lab check, whose mark was a mean miss of 25%. On 36 shifts of a host's atom with one or two known bonds changed, r²SCAN's mean miss was 0.63 eV, or 56% of the measured shifts' mean size (59% in HSE06 and 52% in PBEsol). Of the 34 that were measured at 0.3 eV or more, it gave 33 the right sign and 1 almost no shift, but it gave the smaller shift of Si–H in silicon the wrong sign. All are lines of O, C, Si, Ge or As, so no metal's line was checked, and none was measured at a lone defect in a bulk crystal. They are of the same bond at a surface, at an interface or in a film, where its strain, screening and charge differ. Our shift was too large in 13 of the 14 where our defect was charged (mostly O–H), and too small in 15 of the 22 where it was neutral. On 6 shifts between two forms of a guest, mostly in heavily doped or implanted samples, r²SCAN's mean miss was 2.55 eV (89%), with every sign right. Most of that miss is from two shifts in SiO₂ between forms of opposite charge, which it made about 2.5 times too large.", "known_error": "In our tests in r²SCAN, a cell about twice as large moved 35 shifts at 16 charged defects by a mean 0.02 eV (1.5% of their mean size) and at most 0.08, and 12 shifts at 6 neutral ones by a mean 0.04 eV (6%) and at most 0.15, at a deep defect in silicon. A cutoff of 600 eV with harder PAW files for the light elements moved 20 shifts by a mean 0.01 eV (0.7%). Like atoms' core levels in the perfect cells differ by up to 0.04 eV, and mostly by under 0.01, so a shift of under 0.1 eV means little. Searching 47 defects again, with three times the random moves, found a state that was over 0.1 eV lower at 5 of their 154 stable charges (3%), all in oxides.", "notes": ["In our tests on a few gas molecules, the frozen core of this PAW file for Al put two Al 2p shifts a mean 0.15 eV (12%) off all-electron ΔSCF's in PySCF."], "lines": [{"line": "Pd 3d", "atom": "Pd1", "which": "the defect's own Pd", "neighbours_in_r²SCAN": "3 O at 2.10 Å", "Bader_charge_in_r²SCAN_e": -0.06, "against": "the line of Pd_Al(+1) in the same crystal", "shift_eV": {"r²SCAN": -9.93, "HSE06": -10.78, "PBEsol": -9.08}, "agreement_between_methods": "The three methods agree on the sign. They span 1.70 eV, or 17% of their mean size.", "parts_in_r²SCAN_eV": {"initial_state": -10.99, "screening": 1.06}, "alignment_and_images_included_in_r²SCAN_eV": -1.35, "reference_sites_in_r²SCAN": [{"neighbours": "6 O at 1.98 to 1.99 Å", "Bader_charge_e": 1.4}]}, {"line": "O 1s", "atom": "O4", "which": "the O whose bonds the defect changes most, or one of several such, which is on or near a site of its own, 2.1 Å from the nearest part of the defect", "neighbours_in_r²SCAN": "3 Al at 1.76 to 1.82 Å and 1 Pd at 2.10 Å", "Bader_charge_in_r²SCAN_e": -1.61, "against": "the line of O in the perfect crystal", "shift_eV": {"r²SCAN": -2.15, "HSE06": -2.11, "PBEsol": -2.02}, "agreement_between_methods": "The three methods agree on the sign. They span 0.13 eV, or 6% of their mean size.", "parts_in_r²SCAN_eV": {"initial_state": -2.02, "screening": -0.13}, "alignment_and_images_included_in_r²SCAN_eV": -0.94, "reference_sites_in_r²SCAN": [{"neighbours": "4 Al at 1.86 to 1.97 Å", "Bader_charge_e": -1.67}]}, {"line": "Al 2p", "atom": "Al17", "which": "of the Al at and around the defect, the one with the largest initial-state shift, which is on or near a site of its own, 3.3 Å from the nearest part of the defect", "neighbours_in_r²SCAN": "6 O at 1.85 to 1.97 Å", "Bader_charge_in_r²SCAN_e": 2.52, "against": "the line of Al in the perfect crystal", "shift_eV": {"r²SCAN": -1.62, "HSE06": -1.62, "PBEsol": -1.57}, "agreement_between_methods": "The three methods agree on the sign. They span 0.05 eV, or 3% of their mean size.", "parts_in_r²SCAN_eV": {"initial_state": -1.63, "screening": 0.01}, "alignment_and_images_included_in_r²SCAN_eV": -0.9, "reference_sites_in_r²SCAN": [{"neighbours": "6 O at 1.86 to 1.97 Å", "Bader_charge_e": 2.51}]}], "structure_in_r²SCAN": {"shape": "One Pd lies 0.88 Å from a 6-fold site of Al, with 3 O at 2.10 Å.", "largest_force_eV_per_Å": 0.02, "triplet_above_the_closed_shell_at_this_structure_and_k_point_eV": 3.19, "nearest_and_most_shifted_atoms": {"columns": "atom, x, y and z (Å from the defect's middle), Bader charge (e), and initial-state shift (eV; Al 2p, O 1s and Pd 3d) from its own site in the perfect crystal, or for one of the defect's own atoms from its reference", "rows": ["Pd1 0.000 0.000 0.000 -0.06 -10.99", "O2 1.171 -1.745 -0.028 -1.61 -2.02", "O3 0.922 1.888 -0.028 -1.61 -2.02", "O4 -2.098 -0.142 -0.028 -1.61 -2.02", "O5 1.733 0.092 2.164 -1.69 -1.02", "O6 -0.948 1.456 2.164 -1.69 -1.02", "O7 -0.790 -1.547 2.164 -1.69 -1.02", "Al8 -0.001 0.000 2.817 +2.50 -0.71", "O9 1.562 -0.007 -2.361 -1.65 -2.15", "O10 -0.789 -1.350 -2.361 -1.65 -2.15", "O11 -0.778 1.358 -2.361 -1.65 -2.15", "Al12 2.391 1.359 0.784 +2.51 -1.12", "Al13 -0.022 -2.752 0.785 +2.51 -1.12", "Al14 -2.375 1.394 0.784 +2.51 -1.13", "Al15 2.285 -1.301 -1.391 +2.51 -1.34", "Al16 -0.019 2.631 -1.392 +2.51 -1.34", "Al17 -0.002 0.000 -3.345 +2.52 -1.63", "O18 0.719 4.183 -0.025 -1.66 -1.56"]}, "references": {"Pd_Al(+1)": "One Pd lies on a 6-fold site of Al, with 6 O at 1.98 to 1.99 Å."}, "primitive_cell_Å": ["-4.7596 0.0000 0.0000", "2.3798 -4.1219 0.0000", "-2.3798 1.3740 4.3321"], "supercell_matrix": [[-2, -3, -1], [0, 2, -1], [3, 0, -1]], "nearest_image_Å": 12.7}, "run_times": ["r²SCAN relaxation in VASP, with core levels and a triplet's single point, 2 runs (190 atoms): 661 to 851 s each on 16 vCPUs (AMD EPYC, Intel Xeon).", "r²SCAN relaxation of the perfect cell in VASP, with core levels and Bader charges (190 atoms): 284 s on 16 vCPUs (AMD EPYC).", "r²SCAN single point in VASP, and its Bader charges in critic2, 3 runs (190 atoms): 190 to 289 s each on 16 vCPUs (AMD EPYC, Intel Xeon).", "r²SCAN single points without a core hole and with each, in VASP, from a semilocal warm-up, 4 runs (190 atoms): 305 to 1,201 s each on 16 vCPUs (AMD EPYC).", "HSE06 single point without a core hole, in VASP, from a semilocal warm-up, 3 runs (190 atoms): 979 to 1,253 s each on 16 vCPUs (AMD EPYC).", "HSE06 single point with a core hole, in VASP, from a semilocal warm-up, 6 runs (190 atoms): 1,064 to 1,431 s each on 16 vCPUs (AMD EPYC, Intel Xeon).", "PBEsol single points without a core hole and with each, in VASP, from a semilocal warm-up, 4 runs (190 atoms): 177 to 444 s each on 16 vCPUs (AMD EPYC).", "PBEsol single point without a core hole, in VASP, from a semilocal warm-up (190 atoms): 63 s on 16 vCPUs (Intel Xeon)."]}